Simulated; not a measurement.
{"formula": "Ni8ZnSn2", "space_group": "Immm", "property": "relaxed structure and formation energy", "method": {"name": "r²SCAN", "program": "dft", "known_error": "On magnetic metals in our tests, it missed measured formation enthalpies by 0.08 eV per atom and volumes by 2% on average. Its competing phases and elements may have used any of our builds. Put on one zero, their energies agreed within 0.13 meV per atom in nine of ten, but about one magnetic run in fifty ended in another state."}, "notes": ["A learned potential took the relaxation's first steps, and DFT finished it. No distortion of lower symmetry was looked for, except any that an order of spins or orbitals brings, so the crystal may be unstable against one.", "The values with spin–orbit coupling rest on a further run, with no atom moved and the spins started along c. All the others leave it out.", "The hull is built from a list of measured and predicted phases of these elements, in the same method. Most of those were relaxed by a learned potential and then loosely by DFT, which in a few left the potential's cell as it was.", "In our tests the cohesive energies of 22 transition metals missed by 0.4 eV per atom on average, and a compound carries its elements' errors in proportion.", "The states at the Fermi level are averaged over about 0.1 eV.", "A label such as Ni1 counts that element's sites, in the structure's order.", "The formation energy is relative to ferromagnetic fcc Ni, hcp Zn and grey Sn.", "Our list of phases has no other structure of this formula, so none was compared.", "r²SCAN puts grey tin, the reference for Sn, about 0.1 eV per atom too far below white tin, the metal (against the real difference in Mehl et al., arXiv:2010.07168). So a metal's formation energy can be about 0.1 eV too high for each Sn atom, as our fit to measured intermetallics also finds, with a wide scatter. That changes its energy above the hull only where elemental Sn is a competing phase."], "caution": "Some of these results are doubtful; see the notes after them.", "structure": {"cell": {"a": 3.609, "b": 7.26, "c": 10.712}, "sites": [["Ni", "4g", 0, 0.2262, 0], ["Ni", "4i", 0, 0, 0.1704], ["Ni", "8l", 0, 0.2596, 0.334], ["Zn", "2b", 0, 0.5, 0.5], ["Sn", "4j", 0.5, 0, 0.3511]], "relaxed_in": "r²SCAN", "before_relaxation": {"source": "a calculated one from the Alexandria database", "space_group": "Immm", "cell": {"a": 3.649, "b": 7.347, "c": 10.839}, "sites": [["Ni", "4g", 0, 0.2287, 0], ["Ni", "4i", 0, 0, 0.1704], ["Ni", "8l", 0, 0.2582, 0.3343], ["Zn", "2b", 0, 0.5, 0.5], ["Sn", "4j", 0.5, 0, 0.3498]]}}, "values": {"formation_energy_eV_per_atom": -0.074, "energy_above_hull_meV_per_atom": 70, "cohesive_energy_eV_per_atom": 4.18, "band_gap_eV": 0.0, "states_at_fermi_level_per_eV_per_atom": 0.87, "unenhanced_sommerfeld_coefficient_mJ_per_K2_per_mol_of_atoms": 2.04, "density_g_per_cm3": 9.14, "volume_Å3_per_atom": 12.76, "magnetic_order": "ferromagnetic", "kind_of_order_is_decided_in_this_method": true, "net_moment_μB_per_formula_unit": 2.07, "formation_energy_with_spin_orbit_eV_per_atom": -0.073, "band_gap_with_spin_orbit_eV": 0.0, "states_at_fermi_level_with_spin_orbit_per_eV_per_atom": 0.86, "dimensions_of_bonding": 3, "is_polar": false, "nearest_neighbours_Å": {"Ni–Zn": 2.44, "Ni–Ni": 2.46, "Ni–Sn": 2.55}, "neighbours": {"Ni1": "2 Zn at 2.44 Å, 6 Ni (2 at 2.46 and 4 at 2.54 Å) and 2 Sn at 2.55 Å", "Ni2": "8 Ni (2 at 2.46, 4 at 2.51 and 2 at 2.57 Å), 2 Zn at 2.57 Å and 2 Sn at 2.65 Å [cuboctahedron]", "Ni3": "1 Zn at 2.49 Å, 7 Ni at 2.51 to 2.57 Å and 3 Sn (2 at 2.62 and 1 at 2.64 Å)", "Zn": "12 Ni (4 at 2.44, 4 at 2.49 and 4 at 2.57 Å) [cuboctahedron]", "Sn": "10 Ni at 2.55 to 2.65 Å and 1 Sn at 3.19 Å"}, "shortest_distances_of_other_pairs_Å": {"Zn–Zn": 3.61, "Zn–Sn": 3.76}, "lowest_mixture_of_other_formulas": [{"formula": "Ni3Sn2", "space_group": "Pnma", "share_of_atoms": 0.455, "formation_energy_eV_per_atom": -0.215, "structure_is_from": "the Materials Project"}, {"formula": "Ni", "share_of_atoms": 0.364}, {"formula": "NiZn", "space_group": "P4/mmm", "share_of_atoms": 0.182, "formation_energy_eV_per_atom": -0.254, "structure_is_from": "the Materials Project"}], "energy_above_that_mixture_meV_per_atom": 70}, "notes_on_the_results": {"notes": ["DFT often gives a metal weak moments that the real one lacks, so this one's may not be real."]}, "run_times": {"relaxation_and_ground_state": ["The learned potential PET-OMat, first guess at the structure, which DFT may not use (11 atoms): 12 s on 4 vCPUs (AMD EPYC).", "r²SCAN single point, 8 runs (11 atoms): from 10 s (288 k-points, light settings) to 95 s (300 k-points, spin-polarised, light settings) on 4 vCPUs, summing to 3.7 min.", "r²SCAN single point, 15 runs (spin-polarised): from 11 s (22 atoms, 144 k-points, light settings) to 46 s (22 atoms, 360 k-points) on 16 vCPUs, summing to 4.9 min.", "r²SCAN relaxation, 3 runs (spin-polarised): from 14 s (11 atoms, 288 k-points, 5 steps) to 65 s (22 atoms, 360 k-points, 4 steps) on 16 vCPUs, summing to 1.9 min.", "r²SCAN single point, 2 runs (11 atoms, 288 k-points, spin-polarised, light settings): 4.5 to 5.0 min each on 16 vCPUs (AMD EPYC).", "r²SCAN single point with band energies (11 atoms, 720 k-points, bands at 263 k-points, spin-polarised): 35 s on 16 vCPUs (AMD EPYC).", "r²SCAN single point with density of states (11 atoms, 135 k-points, 1,080-point k-mesh for the density of states, spin-polarised): 16 s on 16 vCPUs (AMD EPYC).", "r²SCAN+SOC single point with density of states (11 atoms, 135 k-points, 1,080-point k-mesh for the density of states): 47 s on 16 vCPUs (AMD EPYC).", "Together these used 5.0 vCPU-hours."]}}